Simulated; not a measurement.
{"formula": "K2ScSi4O10F", "space_group": "I4/m", "property": "lattice thermal conductivity", "of": {"temperature_K": 600}, "method": {"name": "the phonons' Boltzmann equation with three-phonon, four-phonon and isotope scattering, and wave-like tunnelling between branches, on forces from r²SCAN", "program": "The DFT code, phono3py 4.13 and FourPhonon 1.3, with our own scripts for the force constants", "known_error": "In our tests near 300 K, some in PBEsol, crystals that were too anharmonic for this method or had imaginary modes came out at 0.3 to 4 times the measured value."}, "notes": ["An element's sites are numbered in the order in which the structure lists them.", "Wavevectors q are in the reciprocal axes of the conventional cell.", "The remaining notes are on the crystal's structure and ground state.", "The gap in r²SCAN is typically 20 to 30% too narrow, by our tests."], "caution": "Some of these results are doubtful; see the notes after them.", "structure": {"cell": {"a": 11.221, "c": 8.169}, "sites": [["K", "8h", 0.1832, 0.1819, 0], ["Sc", "4e", 0, 0, 0.2551], ["Si", "16i", 0.0112, 0.6863, 0.3084], ["O", "8h", 0.183, 0.4466, 0], ["O", "16i", 0.0014, 0.1842, 0.2348], ["O", "16i", 0.1138, 0.6149, 0.2048], ["F", "2a", 0, 0, 0], ["F", "2b", 0, 0, 0.5]], "relaxed_in": "r²SCAN", "starting_structure": "a measured one from the Crystallography Open Database"}, "values": {"conductivity_W_per_m_K": null}, "ground_state": {"method": "r²SCAN", "program": "dft", "energy_above_hull_meV_per_atom": 0, "magnetic_order": "none"}, "notes_on_the_results": {"notes": ["The conductivity isn't settled, since at 600 K the calculated widths of its phonons are on average 8.5% of their frequencies, and we trust this perturbation theory only up to 8%. Without four-phonon scattering, whose calculated rates are unsure once they are so high, the mean width would be 4.4%. The fitted force constants give no imaginary phonon.", "The solution itself came to 1.42 W/(m K), as a mean over directions. That and the figures below may be far off, and count as no values. In our tests, crystals that were too anharmonic mostly came out at 0.4 to 0.9 times their measured conductivities, but CuI at 4 times. The force constants were fitted to the forces in 40 randomly displaced supercells, with Born charges found by perturbation theory with r²SCAN.", "By direction, the solution came to 1.33 W/(m K) in the plane of a and b, and 1.60 along c.", "The heat capacity is 2.53 MJ/(m³ K). In displacements as large as classical thermal motion's, the cubic forces are 19% of the harmonic ones. The strongest bonds set that figure, which says little of a loosely held atom. Over all the modes, most of which carry little heat, the phonons' widths are on average 8.5% of their frequencies, and would be 4.4% without four-phonon scattering. Four-phonon collisions make 28% of the scattering of those that carry the heat.", "Half of the heat is carried by phonons below 145 cm⁻¹, and nine tenths below 491, in a spectrum that reaches 1174 and whose widest gap runs from 805 to 995. Half is carried by free paths of over 0.74 nm, in modes that hold 5.4% of the heat capacity. Half is carried by phonons that are faster than 2.0 km/s, and half by those that live longer than 0.40 ps. These medians follow whichever modes still carry the heat, so more scattering can raise them.", "By frequency, in steps of 100 cm⁻¹ from zero, the shares of the heat are 40, 17, 13, 10, 9, 3 and 2%, with 5% above 700. By branch, counted from the lowest at each wavevector, the first 6 carry 9, 22, 1, 1, 1 and 1%, and the other 102 together 66%.", "These are the 8 modes with the largest shares of the heat on this mesh of 90 wavevectors, each with its number of equivalent wavevectors, its frequency, speed and lifetime, and their joint share: branch 2 at q = (1/3, 0, 0), ×4, 38 cm⁻¹, 3.6 km/s, 6.0 ps, 12.2%; branch 1 at q = (0, 0, 1/5), ×2, 29 cm⁻¹, 3.0 km/s, 5.8 ps, 3.2%; branch 2 at q = (0, 0, 1/5), ×2, 29 cm⁻¹, 3.0 km/s, 5.8 ps, 3.2%; branch 2 at q = (1/3, 1/3, 0), ×4, 62 cm⁻¹, 3.2 km/s, 1.9 ps, 2.5%; branch 1 at q = (1/3, 0, 0), ×4, 26 cm⁻¹, 2.5 km/s, 2.4 ps, 2.3%; branch 2 at q = (1/3, 0, 1/5), ×8, 53 cm⁻¹, 2.9 km/s, 1.0 ps, 2.0%; branch 7 at q = (1/3, 0, 1/5), ×8, 93 cm⁻¹, 3.9 km/s, 0.52 ps, 1.9%; branch 1 at q = (1/3, 0, 1/5), ×8, 37 cm⁻¹, 2.5 km/s, 1.2 ps, 1.8%. The modes nearest Γ also stand for the longer waves that the mesh misses, so their shares, and those of the lowest frequencies, depend on the mesh. The four-phonon rates are sampled at random, so the lifetime and share of a mode that is scattered mostly that way can be far off.", "It would be 24% higher without four-phonon scattering, the same with one isotope of each element, and the same by relaxation times. Tunnelling between modes gives 67% of it, or 0.96 W/(m K), which is left out of the shares of the heat above. Our own correction for the longest sound waves, which phono3py's mesh samples poorly, gives 4% of the conductivity. In grains of 100 nm, whose walls scatter every phonon, it is 1.40 W/(m K), or 99% as much. That includes 0.96 W/(m K) of tunnelling, which was calculated again with the walls' scattering added to the modes' widths. Of the heat in those grains, tunnelling aside, half is carried below 158 cm⁻¹ and nine tenths below 500, and the lowest three branches carry 28%. With tunnelling, the conductivity within such a grain is 1.31 W/(m K) along a, 1.31 along b and 1.58 along c. Tunnelling isn't calculated again for the mean values without four-phonon scattering and with one isotope of each element, but is held at 0.96 W/(m K).", "By the fitted force constants, the lowest optical mode at Γ is 62 cm⁻¹, moving the atoms mostly perpendicular to c, with 59% of its kinetic energy on O (43% on O2 and 11% on O3), 22% on Si and 19% on K; and the lowest mode of the waves that double the cell, at q = (1/2, 0, 1/2), is 57 cm⁻¹, moving the atoms mostly perpendicular to c, with 59% of its kinetic energy on O (34% on O3 and 20% on O2), 17% on K and 16% on Si. A mode can be low because its atoms are heavy, so these shares needn't show which atom is held most loosely.", "At 600 K its phonons are strongly damped. Heat then also shifts their frequencies, which is left out, and can change the value by a third or more.", "A separate calculation of its harmonic spectrum, by frozen waves, found no imaginary mode at its own wavevectors."]}, "run_times": {"this_property": ["Drawing of randomly displaced supercells: 2 s on 4 vCPUs (AMD EPYC).", "r²SCAN single point, 44 runs: from 11 s (180 atoms, 1 k-point) to 36 s (144 atoms, 2×2×2 k-mesh) on 16 vCPUs (AMD EPYC), summing to 15 min.", "r²SCAN DFPT permittivity and Born charges with their ground state (36 atoms, 3×3×3 k-mesh, further k-points of its own for the field's response): 18 s on 16 vCPUs (AMD EPYC).", "phono3py and FourPhonon, phonon Boltzmann transport with three-phonon scattering and randomly sampled four-phonon processes, after a fit of force constants to given forces (36 atoms, 90 three-phonon q-points): 4.3 min on 16 vCPUs (AMD EPYC).", "Together these used 5.1 vCPU-hours."]}}